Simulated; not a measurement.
{"formula": "BaTiSeS2", "space_group": "C222_1", "property": "lattice thermal conductivity", "of": {"temperature_K": 300}, "method": {"name": "harmonic phonons by finite displacements in r²SCAN", "program": "Our DFT code for the forces and phonopy 4.13 for the interpolation, with our own scripts for the force constants and sums", "known_error": "In our tests of r²SCAN, 11 of 136 crystals with a measured structure had an imaginary mode, and in 7 crystals whose lowest mode was at 20i to 73i cm⁻¹, VASP's lay within 9 cm⁻¹ of it."}, "notes": ["The electrons are smeared by 0.15 eV, which weakens any anomaly that comes from the Fermi surface.", "In a metal an imaginary mode can depend on the functional: in our test on a compound without moments, one of about 70i cm⁻¹ in r²SCAN was a real 75 in PBEsol.", "The k-points can move a metal's low modes far: in our tests a denser mesh raised one by half in one metal, and made a large imaginary one real in another.", "Wavevectors q are in the reciprocal axes of the conventional cell. After ≡ comes the shortest equivalent one."], "caution": "Some of these results are doubtful; see the notes after them.", "structure": {"cell": {"a": 6.882, "b": 12.017, "c": 5.902}, "sites": [["Ba", "4b", 0, 0.1681, 0.25], ["Ti", "4a", 0.5408, 0, 0], ["Se", "4b", 0, 0.6745, 0.25], ["S", "8c", 0.2469, 0.4243, 0.261]], "relaxed_in": "r²SCAN", "starting_structure": "a calculated one, made by putting other elements into a structure from the Materials Project or the Crystallography Open Database and relaxing it with the learned potential PET-OMat"}, "values": {"conductivity_W_per_m_K": null}, "ground_state": {"method": "r²SCAN", "program": "our DFT code", "energy_above_hull_meV_per_atom": 9, "magnetic_order": "none"}, "notes_on_the_results": {"notes": ["No conductivity was calculated, since the Boltzmann equation needs every phonon to be real.", "The imaginary modes weren't calculated again with more k-points, although too few can make one where the bands are steep.", "There are imaginary modes at 3 of the 6 wavevectors that were calculated. The lowest calculated mode is 49i cm⁻¹ at the zone-boundary point q = (1, 0, 0) ≡ (0, 1, 0). It has 49% of its kinetic energy on Ti and 38% on S. Ti moves furthest. So the crystal, as calculated, would distort at 0 K, unless zero-point motion prevents it. Heat can make such a structure stable, which harmonic phonons can't show.", "The remaining notes are on the crystal's structure and ground state.", "The ground state's bands, in r²SCAN, touch or overlap only slightly, and that functional can close a real gap."]}, "run_times": {"this_property": ["Our DFT code, r²SCAN single point (10 atoms, 256 k-points): 39 s on 4 vCPUs (AMD EPYC).", "Our DFT code, r²SCAN single point, 73 runs: from 15 s (10 atoms, 256 k-points) to 51 s (20 atoms, 128 k-points) on 16 vCPUs, summing to 43 min.", "phonopy, phonon spectrum and thermal properties from given force constants (10 atoms): 3 s on 4 vCPUs (AMD EPYC).", "phonopy, phonon density of states from given force constants (10 atoms): 2 s on 4 vCPUs (AMD EPYC).", "Together these used 11 vCPU-hours."]}}